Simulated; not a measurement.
{"reaction": "ZrF(NMe2)3 → ZrF(NMe2)2 + NMe2", "what": "Loss of NMe2 from tris(dimethylamido)fluorozirconium as a radical, in the gas", "ligands": {"NMe2": "dimethylamido"}, "about": "Each species is calculated as one uncharged molecule in vacuum, in its lowest form found, whatever its form in a real solid, liquid or vapour. Molecules are chosen to fill series, and some have never been made.", "series": ["Loss of NMe2 from MF(NMe2)3 as a radical, in the gas", "Loss of X from ZrFX3 as a radical, in the gas", "Loss of NMe2 from Zr(NMe2)3Z as a radical, in the gas"], "method": {"program": "The DFT code, in Gaussian basis sets, with all electrons and scalar relativity (X2C).", "structures": "Shapes, conformers and spins were searched with the learned potential OrbMol-v2. The lowest few of each spin were then relaxed in PBE0-D3(BJ), which also gave the harmonic vibrations. That used x2c-TZVPPall on C and H, and the energies' basis on other atoms.", "energies": "Single points on those structures, each with a search for lower electronic states, in x2c-TZVPPall (quadruple zeta from K on) with added diffuse functions, and with no counterpoise correction. Open shells are unrestricted, and so is a singlet where that lowers it. Each species has the spin that is lowest in ωB97M-V, which is the main method. ωB97M(2) is a double hybrid. Its second-order term can fail badly for a partly filled d shell, above all in the first row.", "CCSD(T)": "On restricted Hartree–Fock orbitals, in x2c-TZVPPall, plus MP2's change on going to x2c-QZVPPall with added diffuse functions. Hf to Hg instead have cc-pwCVTZ-PP and cc-pwCVQZ-PP, with core potentials. The valence is correlated, with any shells just under it, and the rest is frozen. It isn't extrapolated to a complete basis.", "thermal_terms": "An ideal gas at 1 bar, of rigid rotors with PBE0-D3(BJ)'s unscaled harmonic vibrations. The entropy of modes under about 100 cm⁻¹ is damped by Grimme's formula. Only one conformer counts, so entropies and free energies of floppy molecules are rough. All the methods share these terms, and the spin–orbit shift.", "charges_and_bond_orders": "Intrinsic charges and spin populations come from the DFT code's own form of intrinsic atomic orbitals, and bond orders are Wiberg–Mayer indices in similar orbitals.", "spin_orbit_coupling": "Its shift is that of self-consistent two-component PBE0, in a triple-zeta basis with spin–orbit core potentials on heavy atoms. A light degenerate radical has its first-order lowering instead, and a free F, Cl or Br atom has its hydride's shift plus that lowering (an atom's from the DFT code's built-in PBE atom)."}, "check_against_measurements": "This reaction counts as unchecked, as the check had too few cases like it. On 30 measured transition metals' bond enthalpies (nearly all to F, Cl or methyl, and none of them to Zr or Hf), ωB97M-V is off by a mean of 18 kJ/mol (4.8%), and passes the marks that were set beforehand.", "check_of_the_search": "Of 139 random reactions that were searched again, with 2.5 times the effort and other random starts, 0 of 263 species and 2 of 32 saddles came out over 4 kJ/mol lower. The largest fall in a barrier was 41 kJ/mol (13%). The reaction enthalpies moved by a mean of 0.1 kJ/mol (0.04%). That leaves out 1 whose repeat hadn't ended.", "products_less_reactants": {"enthalpy_at_298_K_kJ_per_mol": {"ωB97M-V": 367.5, "PBE0-D3(BJ)": 351.2, "r²SCAN-D4": 341.6, "ωB97M(2)": 371.2, "CCSD(T)": 372.1}, "agreement": "The 5 values agree on its sign. They span 31 kJ/mol, or 8% of ωB97M-V's.", "its_parts_kJ_per_mol": {"ωB97M-V electronic energy": 376.8, "spin–orbit shift": 0.0, "PBE0-D3(BJ) zero-point energy": -10.4, "heating to 298 K": 1.0}, "PBE0-D3(BJ)_entropy_at_298_K_J_per_mol_K": 187, "ωB97M-V_Gibbs_energy_at_1_bar_kJ_per_mol": {"298 K": 312, "500 K": 272, "700 K": 234}, "D3(BJ)_dispersion's_part_of_PBE0's_value_kJ_per_mol": 18.1}, "the_broken_bond_in_PBE0-D3(BJ)": {"ligand": "NMe2", "distances_Å": {"Zr–N": 2.033}, "bond_order": 0.99, "relaxed_force_constant_N_per_m": 292, "ligand's_intrinsic_charge_e": -0.31, "ligand's_Bader_charge_e": -0.57, "electronic_energy_to_part_the_unrelaxed_fragments_kJ_per_mol": 394, "their_relaxation_afterwards_kJ_per_mol": {"the rest": -32, "the ligand": -2}}, "ceilings_on_the_rate": {"method": "A rough ceiling, as no path was searched: the equilibrium constant, times the rate at which the two products would rejoin if every collision of hard spheres 5 Å across did so, and at most kT/h. A barrier to rejoining, a change of spin or the need to line up makes the real rate lower, perhaps by powers of ten. It's the forward rate alone, in the high-pressure limit, so a small molecule at a reactor's pressure can be far slower, and a surface far faster. The rates aren't checked against measurements, and an error of 10 kJ/mol changes one 8-fold at 300 °C. The methods share their entropies, whose error can be tenfold too, and isn't in the spread.", "200 °C": {"log10_of_the_rate_per_s": {"ωB97M-V": -20.9, "PBE0-D3(BJ)": -19.1, "r²SCAN-D4": -18.0, "ωB97M(2)": -21.3, "CCSD(T)": -21.4}, "spread_across_methods_in_powers_of_ten": 3.4, "in_ωB97M-V": {"set_by": "the products' parting", "ΔH_kJ_per_mol": 366, "log10_of_the_prefactor_of_exp(−ΔH/RT)_per_s": 19.5}}, "300 °C": {"log10_of_the_rate_per_s": {"ωB97M-V": -13.8, "PBE0-D3(BJ)": -12.3, "r²SCAN-D4": -11.4, "ωB97M(2)": -14.1, "CCSD(T)": -14.2}, "spread_across_methods_in_powers_of_ten": 2.8, "in_ωB97M-V": {"set_by": "the products' parting", "ΔH_kJ_per_mol": 364, "log10_of_the_prefactor_of_exp(−ΔH/RT)_per_s": 19.4}}, "400 °C": {"log10_of_the_rate_per_s": {"ωB97M-V": -8.8, "PBE0-D3(BJ)": -7.6, "r²SCAN-D4": -6.8, "ωB97M(2)": -9.1, "CCSD(T)": -9.2}, "spread_across_methods_in_powers_of_ten": 2.4, "in_ωB97M-V": {"set_by": "the products' parting", "ΔH_kJ_per_mol": 363, "log10_of_the_prefactor_of_exp(−ΔH/RT)_per_s": 19.3}}}, "species": [{"species": "ZrF(NMe2)3", "name": "tris(dimethylamido)fluorozirconium", "formula": "C6H18FN3Zr", "spin": "singlet", "starts_relaxed": {"by the learned potential": 32, "by DFT, until clearly higher": 1}, "in_PBE0-D3(BJ)": {"bonds_to_the_centre": [{"ligand": "F", "count": 1, "distances_Å": {"Zr–F": 1.947}, "bond_order": 0.72, "relaxed_force_constant_N_per_m": 317, "ligand's_intrinsic_charge_e": -0.56}, {"ligand": "NMe2", "count": 3, "distances_Å": {"Zr–N": 2.033}, "bond_order": 0.99, "relaxed_force_constant_N_per_m": 292, "ligand's_intrinsic_charge_e": -0.31}], "angles_degrees": {"F–Zr–N": [111, 112], "N–Zr–N": [107]}, "centre's_charge_e": {"intrinsic": 1.5, "Bader": 2.46}, "dipole_moment_D": 2.04, "highest_filled_level_eV": -6.12, "orbital_gap_eV": 5.78, "zero_point_energy_kJ_per_mol": 644.7, "entropy_at_298_K_J_per_mol_K": 553, "strongest_harmonic_infrared_bands_[cm⁻¹,km/mol]": [[549, 162], [982, 398], [1291, 156], [2970, 638], [3008, 243]], "atoms_Å": "Zr 0.000 0.000 0.000; F 0.552 1.290 -1.350; C -1.850 1.907 1.273; N -0.851 0.918 1.602; C -0.601 0.825 3.015; H -2.003 1.969 0.188; H -1.566 2.913 1.614; H -2.826 1.668 1.720; H -1.505 0.531 3.567; H 0.169 0.079 3.217; H -0.264 1.784 3.435; C -2.656 -1.736 -0.275; N -1.360 -1.318 -0.739; C -1.003 -1.904 -2.009; H -2.700 -2.824 -0.126; H -3.449 -1.476 -0.991; H -2.891 -1.258 0.677; H -0.020 -1.550 -2.345; H -0.946 -3.000 -1.953; H -1.722 -1.647 -2.800; C 1.799 -2.498 0.815; N 1.577 -1.083 0.687; C 2.731 -0.298 1.056; H 2.639 -2.838 0.192; H 2.033 -2.778 1.852; H 0.908 -3.052 0.513; H 2.536 0.775 0.928; H 3.009 -0.449 2.109; H 3.609 -0.539 0.441"}}, {"species": "ZrF(NMe2)2", "name": "bis(dimethylamido)fluorozirconium", "formula": "C4H12FN2Zr", "spin": "doublet", "⟨S²⟩_in_ωB97M-V": 0.752, "starts_relaxed": {"by the learned potential": 32, "by DFT, until clearly higher": 1}, "in_PBE0-D3(BJ)": {"bonds_to_the_centre": [{"ligand": "F", "count": 1, "distances_Å": {"Zr–F": 1.924}, "bond_order": 0.81, "relaxed_force_constant_N_per_m": 344, "ligand's_intrinsic_charge_e": -0.53}, {"ligand": "NMe2", "count": 2, "distances_Å": {"Zr–N": 2.024}, "bond_order": 1.04, "relaxed_force_constant_N_per_m": 302, "ligand's_intrinsic_charge_e": -0.3}], "angles_degrees": {"F–Zr–N": [119], "N–Zr–N": [122]}, "centre's_charge_e": {"intrinsic": 1.12, "Bader": 1.91}, "centre's_intrinsic_spin_population": 1.06, "dipole_moment_D": 2.45, "highest_filled_level_eV": -4.34, "orbital_gap_eV": 3.16, "zero_point_energy_kJ_per_mol": 431.6, "entropy_at_298_K_J_per_mol_K": 461, "strongest_harmonic_infrared_bands_[cm⁻¹,km/mol]": [[624, 139], [984, 230], [1292, 90], [2980, 392], [3022, 129]], "atoms_Å": "Zr 0.000 0.000 0.000; F -1.486 -0.776 0.945; C 1.853 2.533 0.114; N 0.759 1.762 0.645; C 0.160 2.388 1.802; H 1.527 3.534 -0.199; H 2.654 2.661 0.855; H 2.292 2.044 -0.760; H -0.668 1.786 2.190; H 0.886 2.509 2.617; H -0.242 3.381 1.562; C 0.154 -2.228 -1.997; N 0.755 -0.972 -1.607; C 1.847 -0.601 -2.468; H -0.673 -2.492 -1.330; H -0.250 -2.183 -3.017; H 0.879 -3.052 -1.960; H 1.519 -0.485 -3.510; H 2.288 0.350 -2.156; H 2.647 -1.354 -2.454"}}, {"species": "NMe2", "name": "dimethylaminyl radical", "formula": "C2H6N", "smiles": "C[N]C", "spin": "doublet", "⟨S²⟩_in_ωB97M-V": 0.754}], "run_times": ["search over shapes, conformers and spins, with the learned potential OrbMol-v2, 3 runs (9 to 29 atoms): 11 to 249 s each on 4 vCPUs (AMD EPYC).", "PBE0-D3(BJ) relaxations and vibrations, in the DFT code (29 atoms): 170 s on 16 vCPUs (AMD EPYC).", "single points in four functionals, with PBE0's charges and bond orders, in the DFT code (29 atoms): 101 s on 16 vCPUs (AMD EPYC).", "PBE0-D3(BJ) relaxations and vibrations, in the DFT code (20 atoms): 461 s on 8 vCPUs (AMD EPYC).", "single points in four functionals, with PBE0's charges and bond orders, in the DFT code (20 atoms): 412 s on 8 vCPUs (AMD EPYC).", "PBE0-D3(BJ) relaxations and vibrations, in the DFT code (9 atoms): 16 s on 4 vCPUs (AMD EPYC).", "single points in four functionals, with PBE0's charges and bond orders, in the DFT code (9 atoms): 31 s on 4 vCPUs (AMD EPYC).", "PBE0 single points without and with spin–orbit coupling, in the DFT code, 2 runs (20 to 29 atoms): 18 to 149 s each on 8 vCPUs (AMD EPYC).", "CCSD(T) in a triple-zeta basis, and MP2 in a quadruple-zeta one, in the DFT code, 2 runs (20 to 29 atoms): 53 to 58 s each on one H200.", "PBE0 single points without and with spin–orbit coupling, in the DFT code (9 atoms): 23 s on 4 vCPUs (AMD EPYC).", "CCSD(T) in a triple-zeta basis, and MP2 in a quadruple-zeta one, in the DFT code (9 atoms): 28 s on 8 vCPUs (AMD EPYC).", "PBE0-D3(BJ) single points of the two unrelaxed fragments, in the DFT code (20 atoms): 21 s on 8 vCPUs (AMD EPYC)."]}